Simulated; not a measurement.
{"formula": "CsLaSeS", "space_group": "R3m", "property": "band gap", "method": {"name": "HSE06, without phonons or spin–orbit coupling, but for the values that name the coupling", "program": "dft", "known_error": "In our tests on 150 semiconductors to which it gave 1 to 4 eV, HSE06 missed the measured gap by 0.3 eV on average, and was up to about 1 eV too narrow in ionic ones."}, "notes": ["The change that spin–orbit coupling makes to the gap is from HSE06 made self-consistent with it.", "In our tests on 16 gaps under 4 eV, HSE06 with the coupling was 0.2 eV narrower than measured on average, and it can be 1 eV narrower in an ionic crystal.", "Coordinates of k are in the reciprocal axes of the conventional cell."], "structure": {"cell": {"a": 4.38, "c": 24.534}, "sites": [["Cs", "3a", 0, 0, 0], ["La", "3a", 0, 0, 0.4954], ["Se", "3a", 0, 0, 0.2296], ["S", "3a", 0, 0, 0.7688]], "relaxed_in": "r²SCAN+rVV10", "starting_structure": "a calculated one from the Open Quantum Materials Database"}, "values": {"band_gap_eV": 3.03, "gap_type": "indirect", "valence_top_at": "Γ", "conduction_bottom_at": "zone-boundary point k = (0, 0.5, 1)", "least_direct_gap_eV": 3.35, "least_direct_gap_at": "zone-boundary point k = (0, 0.5, 1)", "band_gap_with_spin_orbit_eV": 2.91, "least_direct_gap_with_spin_orbit_eV": 3.22}, "ground_state": {"method": "r²SCAN+rVV10", "program": "dft", "energy_above_hull_meV_per_atom": 5, "band_gap_eV": 2.54, "magnetic_order": "none"}, "run_times": {"this_property": ["HSE06 single point with band energies (4 atoms, 81 k-points, bands at 4 k-points): 30 s on 16 vCPUs (Intel Xeon).", "r²SCAN+SOC single point with band energies (4 atoms, 49 k-points, with a search for the band edges over many further k-points): 9 s on 16 vCPUs (AMD EPYC).", "HSE06+SOC single point with band energies (4 atoms, 81 k-points, bands at 1 k-point): 44 s on 16 vCPUs (AMD EPYC).", "r²SCAN single point, 2 runs (4 atoms): 6 s (81 k-points) and 10 s (338 k-points) on 4 vCPUs (Intel Xeon).", "r²SCAN single point with band energies, 2 runs (4 atoms, 81 k-points): 7 s (bands at 8 k-points) and 10 s (bands at 51 k-points) on 4 vCPUs (Intel Xeon).", "Together these used 24 vCPU-minutes."]}}